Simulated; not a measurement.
{"formula": "ZrTiGa2", "space_group": "P4/mmm", "property": "relaxed structure and formation energy", "method": {"name": "r²SCAN", "program": "dft", "known_error": "On alloys and other crystals with few anions or none in our tests, it missed measured formation enthalpies by 0.05 eV per atom and volumes by 1.5% on average. Its competing phases and elements may have used any of our builds. Put on one zero, their energies agreed within 0.13 meV per atom in nine of ten, but about one magnetic run in fifty ended in another state."}, "notes": ["A learned potential took the relaxation's first steps, and DFT finished it. No distortion of lower symmetry was looked for, except any that an order of spins or orbitals brings, so the crystal may be unstable against one.", "The hull is built from a list of measured and predicted phases of these elements, in the same method. Most of those were relaxed by a learned potential and then loosely by DFT, which in a few left the potential's cell as it was.", "In our tests the cohesive energies of 22 transition metals missed by 0.4 eV per atom on average, and a compound carries its elements' errors in proportion.", "The states at the Fermi level are averaged over about 0.1 eV.", "The formation energy is relative to ω-Zr (lower in r²SCAN than its usual form), ω-Ti (lower in r²SCAN than its usual form) and α-Ga.", "Our list of phases has no other structure of this formula, so none was compared.", "r²SCAN can give a metal moments that are too large, or that the real one lacks, and can choose the wrong order."], "caution": "Some of these results are doubtful; see the notes after them.", "structure": {"cell": {"a": 4.116, "c": 4.064}, "sites": [["Zr", "1a", 0, 0, 0], ["Ti", "1c", 0.5, 0.5, 0], ["Ga", "2e", 0, 0.5, 0.5]], "relaxed_in": "r²SCAN", "before_relaxation": {"source": "a calculated one from the Alexandria database", "space_group": "P4/mmm", "cell": {"a": 4.142, "c": 4.051}, "sites": [["Zr", "1a", 0, 0, 0], ["Ti", "1c", 0.5, 0.5, 0], ["Ga", "2e", 0, 0.5, 0.5]]}}, "values": {"formation_energy_eV_per_atom": -0.54, "energy_above_hull_meV_per_atom": 88, "cohesive_energy_eV_per_atom": 4.55, "band_gap_eV": 0.0, "states_at_fermi_level_per_eV_per_atom": 0.51, "unenhanced_sommerfeld_coefficient_mJ_per_K2_per_mol_of_atoms": 1.2, "density_g_per_cm3": 6.72, "volume_Å3_per_atom": 17.21, "magnetic_order": "antiferromagnetic", "kind_of_order_is_decided_in_this_method": true, "net_moment_μB_per_formula_unit": 0.0, "dimensions_of_bonding": 3, "is_polar": false, "nearest_neighbours_Å": {"Ti–Ga": 2.89, "Zr–Ga": 2.89}, "neighbours": {"Zr": "8 Ga at 2.89 Å and 4 Ti at 2.91 Å [cuboctahedron]", "Ti": "8 Ga at 2.89 Å and 4 Zr at 2.91 Å [cuboctahedron]", "Ga": "4 Zr at 2.89 Å, 4 Ti at 2.89 Å and 4 Ga at 2.91 Å [cuboctahedron]"}, "lowest_mixture_of_other_formulas": [{"formula": "Zr2Ti3Ga4", "space_group": "P2_1/c", "share_of_atoms": 0.614, "formation_energy_eV_per_atom": -0.619, "structure_is_by_analogy": true}, {"formula": "Zr2Ga3", "space_group": "Fdd2", "share_of_atoms": 0.227, "formation_energy_eV_per_atom": -0.686, "structure_is_from": "the Materials Project"}, {"formula": "ZrTi2Ga4", "space_group": "I4/mmm", "share_of_atoms": 0.159, "formation_energy_eV_per_atom": -0.584, "structure_is_from": "the Materials Project"}], "energy_above_that_mixture_meV_per_atom": 88}, "notes_on_the_results": {"notes": ["In its magnetic order, a distortion strains the crystal by up to 0.4%, which is averaged out in the structure that is given."]}, "run_times": {"relaxation_and_ground_state": ["The learned potential PET-MAD, first guess at the structure, which DFT may not use (4 atoms): 13 s on 4 vCPUs (Intel Xeon).", "r²SCAN single point, 12 runs: from 6 s (4 atoms, 128 k-points, spin-polarised) to 24 s (8 atoms, 216 k-points, spin-polarised, light settings) on 4 vCPUs (AMD EPYC), summing to 2.4 min.", "r²SCAN single point (8 atoms, 700 k-points, spin-polarised): 16 s on 16 vCPUs (AMD EPYC).", "r²SCAN relaxation, 2 runs (4 atoms, 588 k-points, spin-polarised): 12 s (4 steps) and 20 s (5 steps) on 4 vCPUs (AMD EPYC).", "r²SCAN relaxation, 6 runs (spin-polarised): from 15 s (8 atoms, 300 k-points, 4 steps) to 28 s (8 atoms, 700 k-points, 4 steps) on 16 vCPUs (AMD EPYC), summing to 2.1 min.", "r²SCAN single point with band energies (8 atoms, 700 k-points, bands at 262 k-points, spin-polarised): 23 s on 16 vCPUs (AMD EPYC).", "Together these used 56 vCPU-minutes."]}}